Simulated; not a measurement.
{"material": "amorphous Ta₅₄Si₁₈Hf₁₇Al₁₁ oxide", "nominal_atomic_percent": {"Al": 3.42, "Hf": 5.29, "O": 68.9, "Si": 5.6, "Ta": 16.8}, "how_its_cells_were_made": "The learned potential PET-MAD-S 1.6 cooled 6 melts of about 99 atoms (starting temperature 4100 to 4400 K) at 90 to 97 K/ps, with its pressure corrected to DFT's, to 45% of their starting temperature, and then to 300 K in a few ps. VASP, in r²SCAN+rVV10 without spin, then relaxed each glass's atoms and volume at 0 K. Springs kept the hot anions from pairing. So fast a quench leaves more disorder than a real glass has, and the composition may really crystallise or unmix.", "cells": 6, "density": {"method": "The volume that VASP's r²SCAN+rVV10 gave after the learned potential's quench.", "known_error": "It was 4% from the measured density (root mean square) in 45 oxide glasses and dense films.", "g_per_cm3": 6.54}, "thermal_conductivity": {"method": "Calculated by the harmonic theory of Allen and Feldman, in r²SCAN+rVV10 without spin, by our plane-wave PAW DFT code. That relaxed each cell's atoms again at its volume, to 0.003 eV/Å, and found its force constants by perturbation theory, at 500 eV and Γ. They were interpolated to 4×4×4 wavevectors, with the long-ranged forces of the Born charges. A mode's diffusivity sums its couplings to the others by the heat flux, and we gave that sum's delta function a Gaussian's standard deviation of 1.2 meV, which is four spacings of the lower half of the modes. The modes have Bose–Einstein statistics, and the structure is frozen at every temperature. Anharmonicity, the long free paths of sound waves, any electrons' heat and a film's interfaces are left out.", "known_error": "It usually reads low, and it failed its check on films. For about 55 bulk oxide glasses at room temperature, it gave a median 0.8 of the measured value, and 0.65 to 1.1 for eight in ten. About a quarter of those were measured as diffusivities, which we multiplied by our own heat capacities. For 19 oxide and nitride films the median was 0.8 too, but that range was 0.5 to 1.6, and it predicted the changes between one laboratory's films no better than assuming none. In–Zn and In–Ga–Zn oxides read 0.45 to 0.75, and no oxide of Hf or Zr could be checked. Other temperatures are nearly unchecked, and the cold values can be much lower still, as Si₃N₄'s was at 100 K.", "numerical_tests": "In tests on three to fourteen oxide cells each, other k-points, a higher cutoff or HSE06 moved the value at 300 K by under 2%. Twice the atoms moved Al₂O₃'s by 2%, and SiO₂'s by −1 ± 8%. VASP's force constants, with our own sum, agreed within 3% in two cells.", "cautions": ["Some of these results are doubtful; see the notes after them."], "at_300_k_w_per_m_k": 0.64, "its_standard_error_over_the_cells": 0.008, "by_cell_at_300_k_w_per_m_k": {"1": 0.673, "2": 0.619, "3": 0.649, "4": 0.623, "5": 0.635, "6": 0.64}, "thermal_diffusivity_at_300_k_mm2_per_s": 0.297, "by_temperature_w_per_m_k": {"100 K": 0.333, "150 K": 0.446, "200 K": 0.529, "250 K": 0.592, "300 K": 0.64, "400 K": 0.705, "500 K": 0.744, "600 K": 0.769}, "notes_on_the_results": {"cautions": ["In cells 1 and 4, some interpolated modes away from Γ are imaginary, and are left out."]}}, "minimum_thermal_conductivity": {"method": "Cahill and Pohl's formula, for comparison, with the speeds of sound from Voigt's averages of VASP's r²SCAN+rVV10 elastic constants. For those a learned potential proposed how the ions follow a strain.", "known_error": "For about 75 oxides and nitrides, the value at 300 K was a median 1.0 times the measured one, and 0.7 to 1.6 for eight in ten. Such cells' Young's moduli average about a fifth under the measured ones, so the speeds are probably a tenth low.", "longitudinal_and_transverse_speeds_km_per_s": [4.27, 2.33], "at_300_k_w_per_m_k": 0.81, "at_high_temperature_w_per_m_k": 0.87}, "thermodynamics": {"method": "Our harmonic sums over the same r²SCAN+rVV10 modes of our DFT code, at constant volume.", "known_error": "They weren't checked against measurements. They leave out anharmonicity, expansion, the glass transition and the configurational entropy.", "heat_capacity_j_per_g_k": {"100 K": 0.138, "150 K": 0.204, "200 K": 0.256, "250 K": 0.297, "300 K": 0.329, "400 K": 0.373, "500 K": 0.4, "600 K": 0.417}, "vibrational_entropy_at_300_k_j_per_k_and_mole_of_atoms": 18.8, "zero_point_energy_mev_per_atom": 78.4}, "vibrations": {"method": "Our sums over the same harmonic r²SCAN+rVV10 modes and Allen–Feldman diffusivities of our DFT code, with the cells pooled. A participation ratio is 1 where all atoms share a mode's energy equally.", "known_error": "They weren't checked against measurements. In four cells of various glasses, VASP's wavenumbers agreed within about 5 cm⁻¹ (root mean square). So small a cell describes the lowest band poorly, and overstates a localised mode's participation ratio.", "columns": ["per cent of the modes", "their mean diffusivity in mm²/s", "per cent of the conductivity at 300 K", "their mean participation ratio at Γ", "per cent of the infrared intensity at Γ, by the Born charges of every cell"], "by_wavenumber_per_cm": {"0 to 100": [10.0, 0.512, 24.1, 0.23, 0.5], "100 to 200": [16.3, 0.327, 24.4, 0.33, 3.0], "200 to 300": [15.0, 0.284, 18.0, 0.38, 8.8], "300 to 400": [13.4, 0.259, 13.2, 0.35, 11.4], "400 to 500": [11.5, 0.192, 7.3, 0.27, 11.3], "500 to 600": [8.4, 0.15, 3.5, 0.19, 10.1], "600 to 700": [7.1, 0.203, 3.2, 0.19, 18.9], "700 to 800": [5.5, 0.299, 3.0, 0.19, 15.4], "800 to 900": [4.5, 0.312, 2.0, 0.19, 8.2], "900 to 1000": [4.9, 0.188, 1.0, 0.14, 5.9], "1000 to 1100": [2.7, 0.145, 0.3, 0.07, 4.9], "1100 to 1200": [0.8, 0.072, 0.0, 0.04, 1.5]}}, "dielectric_response": {"method": "Perturbation theory in r²SCAN+rVV10 by our DFT code, on a shifted 2×2×2 mesh, with the ions' part from the harmonic modes at Γ. One soft mode can dominate that part in a cell, so these are medians over every cell.", "known_error": "These weren't themselves checked against measurements. In 356 oxide cells both constants were a median 2% above those of a method in VASP, whose static constant erred by about 25% against measured oxides. That one was 1.6 to 1.8 times too high for five of nine films with much La or Zr, and only 0.4 to 0.6 of the four highest measured constants, those of Nb₂O₅, SrTa₂O₆, LaLuO₃ and a bismuth borate.", "electronic_dielectric_constant": 3.68, "static_dielectric_constant": 13.5, "mean_born_charges_e": {"Al": 3.25, "Hf": 4.96, "O": -2.23, "Si": 3.75, "Ta": 5.65}}, "run_times": ["r²SCAN+rVV10 relaxation, perturbation theory with a field and Allen–Feldman sums in our DFT code, 6 runs (96 to 103 atoms): 549 to 717 s each on 16 vCPUs (AMD EPYC)."]}